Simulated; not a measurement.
{"formula": "BaMgTe2O7", "space_group": "Ama2", "property": "point defect", "of": {"defect": "C on O's site", "site": ["O", "4b", 0.25, 0.4857, 0.9641]}, "method": {"name": "r²SCAN supercell at one k-point, searched from several starting structures in PBEsol, relaxed in VASP, given its energies by single points in our DFT code, corrected for its size, and set against HSE06's band edges", "program": "VASP 6.6.1 for the supercells' structures, with our DFT code for their energies, our DFT code for the band edges and the permittivity, and pydefect 0.10.1 for the correction", "known_error": "Twenty-four acceptors' levels were 0.26 eV from measured ones on average, and mostly too deep; formation energies were 0.5 eV off for Schottky and Frenkel pairs, nearly all in halides, and a like calculation of neutral oxygen vacancies was 0.8 eV off. All those tests but the oxygen vacancies' had VASP's energies for the supercells, and not our DFT code's. The cells weren't relaxed again in our DFT code, which would usually change the energies only slightly. A capture's relaxation and emission peak are more sensitive to that."}, "notes": ["The remaining notes are on the crystal's structure and ground state.", "The gap in r²SCAN is typically 20 to 30% too narrow, by our tests."], "caution": "Some of these results are doubtful; see the notes after them.", "structure": {"cell": {"a": 5.579, "b": 15.279, "c": 7.324}, "sites": [["Ba", "4b", 0.25, 0.2088, 0], ["Mg", "4b", 0.25, 0.1175, 0.4856], ["Te", "4b", 0.25, 0.4221, 0.7383], ["Te", "4b", 0.25, 0.4263, 0.2553], ["O", "4a", 0, 0, 0.125], ["O", "4b", 0.25, 0.364, 0.4975], ["O", "4b", 0.25, 0.4857, 0.9641], ["O", "8c", 0.0057, 0.1439, 0.6879], ["O", "8c", 0.0061, 0.3444, 0.8089]], "relaxed_in": "r²SCAN", "starting_structure": "a measured one from the Crystallography Open Database"}, "values": {"host_band_gap_eV": 3.81, "stable_charges": [4, 2, 0], "further_charges_may_be_stable": true, "transition_levels": [{"charges": "+4/+2", "above_valence_band_eV": 1.82, "below_conduction_band_eV": 1.99}, {"charges": "+2/0", "above_valence_band_eV": 2.34, "below_conduction_band_eV": 1.47}], "formation_energy_with_fermi_level_at_valence_band_top_eV": {"+4": -2.35, "+3": -0.4, "+2": null, "+1": 3.85, "0": 5.98}, "formation_energy_with_fermi_level_in_mid_gap_eV": 5.11, "growth_for_these_energies": {"favours_the_defect": "most", "chemical_potentials_from_elements_at_0_K_eV": {"C": -2.4, "O": -1.35}, "in_equilibrium_with": ["solid Ba₃Te₄O₁₁ from the Materials Project", "solid Mg₃TeO₆ from the Materials Project", "solid BaCO₃ from the Materials Project", "solid Mg₂Te₃O₈ from the Materials Project"]}, "capture_of_a_carrier": {"charge_before": 3, "captures": "hole", "zero_phonon_line_eV": 1.94, "relaxation_energy_eV": 1.53, "mean_phonon_energy_meV": 47, "huang_rhys_factor": 32.5, "classical_barrier_to_nonradiative_capture_eV": 0.03, "emission_peak_if_radiative_eV": null, "emission_width_at_300_K_eV": null}}, "ground_state": {"method": "r²SCAN", "program": "our DFT code", "energy_above_hull_meV_per_atom": 0, "magnetic_order": "none"}, "notes_on_the_results": {"notes": ["Charges from +4 to −2 were calculated, in a supercell of 88 atoms whose images lie 10.1 Å apart. There, at one mean-value k-point, away from Γ, VASP relaxed 26 defect structures with PBEsol, and then, with r²SCAN, the best at each charge that the defect held. A relaxation stops, often at its first step in the second functional, once it is predicted to gain under 4 meV more in the first or 8 meV in the second, and that gain is counted. One that runs out of steps may have up to 50 meV left. The size correction (after Kumagai and Oba) uses a static permittivity of 9.1 to 18.9 by axis. Of three sites it is on the one that is lowest at a charge of −2, by 1.62 and 1.99 eV in PBEsol. Its other charges were started only there, and on another site its levels may differ. Of the five sites that O has, only three were calculated.", "Aligned by the mean electrostatic potential, HSE06's valence-band top lies 0.85 eV below r²SCAN's, and its conduction-band bottom 0.30 eV above r²SCAN's, whose gap is 2.66 eV with the supercell's settings. These values leave out spin–orbit coupling, which hardly changes the ground state's gap. Unless it is said below, a deep level stays put while those edges move, so its depth changes by that edge's shift.", "The formation energies and levels are from single points in our DFT code with r²SCAN, at the same k-point, on the structures that VASP relaxed: the perfect cell's and the defect's at charges of +4, +3, +2, +1, 0, −1 and −2. The elements' energies are our DFT code's too, as the chemical potentials are. The structures, the spins, the orbitals that decide which states count and the relaxation that follows a capture are VASP's. So are r²SCAN's own gap and band edges above, and the energy by which the perfect crystal traps a carrier, which therefore compares only roughly with the energies here.", "The level (+4/+2) takes more than one electron at once (negative U), and there the charge +3 lies 0.12 eV higher. The level (+2/0) takes more than one electron at once (negative U), and there the charge +1 lies 0.21 eV higher.", "At a charge of −1, with one unpaired electron and 70% of the atoms' spin on one Te and three O, it has 3 O at 1.27 to 1.30 Å, where O had 2 Te at 1.92 to 2.32 Å and 1 Mg at 2.02 Å (of which 1 Mg is now 4.37 Å away and 2 Te are now 2.92 to 2.99 Å away), and lies 2.3 Å off the site, and 2 O atoms have moved 1.2 to 1.4 Å towards the defect's site. At a charge of 0, it has 3 O at 1.27 to 1.30 Å, where O had 2 Te at 1.92 to 2.32 Å and 1 Mg at 2.02 Å (of which 1 Mg is now 4.22 Å away and 2 Te are now 2.90 to 2.97 Å away), and lies 2.3 Å off the site, and one O atom has moved 1.4 Å towards the defect's site. At a charge of +2, it has 3 O at 1.27 to 1.30 Å, where O had 2 Te at 1.92 to 2.32 Å and 1 Mg at 2.02 Å (of which 1 Mg is now 4.09 Å away and 2 Te are now 2.90 to 3.02 Å away), and lies 2.2 Å off the site, and one O atom has moved 1.4 Å towards the defect's site. At a charge of +4, it has 3 O at 1.27 to 1.30 Å, where O had 2 Te at 1.92 to 2.32 Å and 1 Mg at 2.02 Å (of which 1 Mg is now 3.81 Å away and 2 Te are now 2.92 to 2.96 Å away), and lies 2.1 Å off the site, and 2 O atoms have moved 1.0 to 1.3 Å off their sites.", "At a charge of −2 it or the atoms near it can rearrange, but the best such structure that was found misses being stable by 0.48 eV where it comes nearest: it has 1 O at 1.42 Å, 1 Te at 2.16 Å and 1 Mg at 2.17 Å, where O had 2 Te at 1.92 to 2.32 Å and 1 Mg at 2.02 Å (of which 1 Te is now 2.16 Å away), and lies 0.5 Å off the site, and one O atom has moved 1.0 Å towards the defect's site.", "At a charge of +3 the defect can capture a hole from the valence-band top, which frees 1.94 eV. The atoms then move, by 5.9 amu^½ Å in mass-weighted distance, and give 1.53 eV to phonons, so the emission peaks at 0.42 eV. Of that relaxation, 0.39 eV is the correction for the cell's size, mostly for the ions' polarisation beyond it. The motion and its forces are only those within the cell. By the forces that set off that motion, the phonons' mean energy is 47 meV, and so the Huang–Rhys factor is 33. That makes the band 0.63 eV wide at half its height in the cold, and 0.74 eV at 300 K. The two states' parabolas cross 0.03 eV up, which is the classical barrier to capture without light. Any error in HSE06's gap passes into these energies. This capture is at the level (+4/+3), 1.94 eV above the valence-band top and 1.87 eV below the conduction-band bottom. That isn't among the levels above, since the state at a charge of +3 misses being stable by 0.12 eV where it comes nearest. In that state, with one unpaired electron and 90% of the atoms' spin on one Te and four O, it has 3 O at 1.29 Å, where O had 2 Te at 1.92 to 2.32 Å and 1 Mg at 2.02 Å (of which 1 Mg is now 4.00 Å away and 2 Te are now 2.94 Å away), and lies 2.1 Å off the site, and one O atom has moved 1.4 Å towards the defect's site. Stiff modes rule the phonons' mean energy, so the Huang–Rhys factor is a lower bound. By these energies so much of what the capture frees goes to phonons that it would hardly give light, so its peak and width are only for information. The hole is taken from its band's edge, though by this method it first traps itself in this crystal, by 0.63 eV, which would lower the zero-phonon line by as much. In our tests in GaN, this method's emission peaks were 0.15 to 0.9 eV too low.", "At a charge of −1, but for the move of the conduction-band bottom to HSE06's, electrons are bound hardly more deeply than in the perfect crystal, if at all, and may lie on the host. So that charge isn't counted. Whether a charge more negative than 0 is stable isn't known, since that turns on an energy that this method can't give.", "These numbers aren't settled, and are only for information. With the Fermi level at the valence-band top, the formation energy came out at 9.06 eV at a charge of −1 and 13.36 eV at −2. Counted from the valence-band top, the runs put the level (0/−1) at 3.08 eV.", "O₂ is taken as no richer than at 1000 K and 1 bar, and all else is at 0 K. With the Fermi level near enough to the valence-band top its energy may be below zero, and if so it would form until it had pushed the Fermi level back.", "The size correction reaches 1.9 eV, so the energy at a charge of +4 is less sure. At a charge of −1, 0, +2 and +4 it has moved so far that it is really an interstitial beside a vacancy. Only the nearest neighbours are listed, so longer bonds may be left out. HSE06 often makes so wide a gap too narrow, by a few tenths of an eV or, in the widest, by over 2 eV, so levels may lie further from one edge or both than is given, and one just inside the true gap may be missed. The edges' error also passes into the formation energies of charged states, and of those with a shallow or localised carrier.", "At one or more charges, the potentials at the distant atoms, on which the correction for the supercell's size is aligned, disagree among themselves. So that correction is unusually uncertain there, and the values that it's likeliest to spoil aren't given."]}, "run_times": {"this_property": ["Our DFT code, r²SCAN single point (22 atoms, 36 k-points): 17 s on 4 vCPUs (AMD EPYC).", "Our DFT code, HSE06 single point with band energies (22 atoms, 36 k-points, bands at 1 k-point): 2.0 min on 16 vCPUs (AMD EPYC).", "Our DFT code, r²SCAN single point with band energies (22 atoms, 64 k-points, bands at 4 k-points): 23 s on 4 vCPUs (AMD EPYC).", "Our DFT code, r²SCAN DFPT Γ-point phonons, permittivity and Born charges with their ground state (22 atoms, 48 k-points, further k-points of its own for the field's response): 2.4 min on 16 vCPUs (AMD EPYC).", "pydefect, finite-size charge corrections, 30 runs: 2 to 4 s each on 4 vCPUs, summing to 79 s.", "Our DFT code, r²SCAN single point, 8 runs (88 atoms, 1 k-point): from 52 s to 2.1 min (spin-polarised, charged cell) on 4 vCPUs (Intel Xeon), summing to 10 min.", "Its runs, timed or not, include those on the perfect crystal, and any on an element, but not those behind its hull of competing phases."]}}